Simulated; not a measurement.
{"formula": "CaIrAuGa2", "space_group": "P4/nmm", "property": "Mössbauer parameters", "of": {"nucleus": "193Ir"}, "method": {"name": "r²SCAN", "program": "dft", "known_error": "These runs use's own PAW data, which differ from the ground state's."}, "notes": ["Spin–orbit coupling is left out, which can move the gradients at and beside Ir and Au. In our tests it moved some heavy elements' by next to nothing, and Bi's in Bi₂Se₃ by over half."], "structure": {"origin_choice": 2, "cell": {"a": 4.354, "c": 10.176}, "sites": [["Ca", "2c", 0.25, 0.25, 0.2584], ["Ir", "2c", 0.25, 0.25, 0.6233], ["Au", "2a", 0.75, 0.25, 0], ["Ga", "2b", 0.75, 0.25, 0.5], ["Ga", "2c", 0.25, 0.25, 0.8597]], "relaxed_in": "r²SCAN", "starting_structure": "a calculated one from the Open Quantum Materials Database"}, "values": {"sites": {"Ir": {"isomer_shift_mm_per_s": 0.97, "quadrupole_splitting_mm_per_s": -0.87, "Vzz_1e21_V_per_m2": -5.65, "asymmetry": 0, "Vzz_axis": "along c (towards a neighbouring Ga)"}}}, "ground_state": {"method": "r²SCAN", "program": "dft", "energy_above_hull_meV_per_atom": 44, "magnetic_order": "none"}, "notes_on_the_results": {"notes": ["The parameters are for atoms at rest. Velocities are for the γ ray of 73 keV. The splitting has the sign of eQVzz, for the ground level's tabulated quadrupole moment Q of +751 mb (Stone, IAEA, INDC(NDS)-0833, 2021).", "By Löwdin's projections in the DFT code, Ir's d orbitals hold 8.24 electrons, and dxy + dx²−y² − (dxz + dyz)/2 − dz² is +0.05, with z along the axis of Vzz. These counts move charge from anions to cations, so they compare only between sites with like neighbours, and to about 0.03 electron. A positive imbalance makes Vzz more positive, but uneven p orbitals, which aren't counted, often outweigh it.", "The isomer shift is against Ir metal, from the density at the nucleus by a straight line that is fitted to the measured shifts of 7 sites. So few sites make the known error itself unsure, and five of them are complex ions, which we calculated in salts of our own choice."]}, "run_times": {"this_property": ["r²SCAN single point with electric field gradients (10 atoms, 2,028 k-points): 1.9 min on 4 vCPUs (Intel Xeon).", "r²SCAN single point with electric field gradients on a coarser k-mesh as a check (10 atoms, 968 k-points): 40 s on 4 vCPUs (Intel Xeon).", "r²SCAN single point (10 atoms, 486 k-points): 23 s on 4 vCPUs (AMD EPYC).", "Together these used 12 vCPU-minutes."]}}